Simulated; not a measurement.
{"formula": "ZrVCo", "space_group": "Amm2", "property": "altermagnetism and spin splitting", "method": {"name": "r²SCAN", "program": "dft", "known_error": "Its classing of a given order agreed with a second analysis for all 137 antiferromagnets in our tests, so it is as sure as the calculated order and structure."}, "notes": ["The remaining notes are on the crystal's structure and ground state.", "r²SCAN puts the magnetic metals Cr, Fe and Co too low in energy beside many of their compounds, so one that has been made can seem unstable, most of all where that element is among its competing phases."], "caution": "The crystal's structure or ground state is in some doubt; see the notes after the results.", "structure": {"cell": {"a": 8.005, "b": 5.104, "c": 8.799}, "sites": [["Zr", "4c", 0.1964, 0, 0], ["Zr", "4c", 0.3221, 0, 0.3307], ["V", "4c", 0.2636, 0, 0.6633], ["V", "4d", 0, 0.2461, 0.2571], ["Co", "2a", 0, 0, 0.5032], ["Co", "2b", 0.5, 0, 0.8369], ["Co", "4e", 0.5, 0.2459, 0.08]], "relaxed_in": "r²SCAN", "starting_structure": "a calculated one from the Materials Project"}, "values": {"is_altermagnet": false, "largest_spin_moment_within_a_sphere_μB": 0.82}, "ground_state": {"method": "r²SCAN", "program": "dft", "energy_above_hull_meV_per_atom": 61, "magnetic_order": "antiferromagnetic"}, "notes_on_the_results": {"notes": ["In the calculated order, spins are opposed in half of the Co2–Co3 pairs at 2.48 Å and in all of the Co3–Co3 pairs at 2.51 Å. An element's sites are numbered as they come in the structure. The real crystal's pattern can be another.", "It isn't an altermagnet, since a translation takes one spin's atoms to the other's, which makes the two spins' bands the same at every k-point. None of the orders that were searched is one.", "The remaining notes are on the crystal's structure and ground state.", "Learned potentials relaxed some other structures of this formula and put them higher, and DFT didn't calculate them, so one may still be lower.", "DFT often gives a metal weak moments that the real one lacks, so this one's may not be real.", "In its magnetic order, a distortion strains the crystal by up to 0.2%, which is averaged out in the structure that is given."]}}